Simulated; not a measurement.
{"formula": "CeCoFe2O6", "space_group": "Pnn2", "property": "magnetic ordering temperature, exchange couplings and magnons", "method": {"name": "r²SCAN linear response, with a classical Monte Carlo", "program": "The DFT code and UppASD 6.0.2"}, "notes": ["These values belong to the calculated collinear order, which may well not be the real one, and another order would have others.", "The spins are turned slightly, with all the electrons free to relax, and the energy is mapped on E = −Σ J e·e over pairs of unit vectors, so a positive J favours parallel spins.", "In a ferrimagnet the Curie–Weiss temperature describes only the susceptibility far above the transition, and says little about the transition itself.", "The response leaves out the U with which the crystal was relaxed.", "The Curie–Weiss temperature is much rougher than an ordering temperature, and can have the wrong sign where couplings compete.", "A coupling's neighbours are the number of such pairs that an atom of its first site has, on average.", "An element's sites are numbered as they come in the structure.", "The remaining notes are on the crystal's structure and ground state.", "In our tests on oxides, the gap in r²SCAN with a U missed measured ones by 0.5 eV on average, and was about as often too wide as too narrow.", "r²SCAN+U can choose the wrong magnetic order, or give one to a crystal that really has none."], "values": {"curie_temperature_K": 489, "mean_field_temperature_K": 722, "curie_weiss_temperature_K": -550, "model_keeps_the_order": true, "magnon_bandwidth_meV": 96, "spin_wave_stiffness_meV_Å2": 647, "exchange_stiffness_pJ_per_m": 6.5, "mean_spins_with_what_they_induce_μB": {"Co": 3.04, "Fe2": 4.7, "Fe1": 4.74}, "chief_couplings": [{"pair": "Co–Fe2", "distance_Å": 2.65, "neighbours": 2, "spins": "parallel", "J_meV": 18.0}, {"pair": "Co–Fe1", "distance_Å": 3.21, "neighbours": 2, "spins": "opposed", "J_meV": -3.4}, {"pair": "Co–Fe1", "distance_Å": 3.68, "neighbours": 2, "spins": "opposed", "J_meV": -18.3}, {"pair": "Fe2–Fe1", "distance_Å": 3.42, "neighbours": 1, "spins": "opposed", "J_meV": -13.6}, {"pair": "Fe2–Fe1", "distance_Å": 3.83, "neighbours": 2, "spins": "opposed", "J_meV": -46.6}, {"pair": "Fe2–Fe1", "distance_Å": 3.83, "neighbours": 2, "spins": "opposed", "J_meV": -30.5}]}, "structure": {"cell": {"a": 5.079, "b": 5.4, "c": 8.769}, "sites": [["Ce", "2a", 0, 0, 0], ["Co", "2a", 0, 0, 0.3928], ["Fe", "2b", 0, 0.5, 0.1957], ["Fe", "2b", 0, 0.5, 0.8052], ["O", "4c", 0.1982, 0.3562, 0.0108], ["O", "4c", 0.2302, 0.8158, 0.2], ["O", "4c", 0.236, 0.2942, 0.3335]], "relaxed_in": "r²SCAN+U (U = 1 eV on Ce, 2.3 eV on Co and 2.5 eV on Fe)", "starting_structure": "a calculated one from the Alexandria database"}, "ground_state": {"method": "r²SCAN+U", "program": "dft", "energy_above_hull_meV_per_atom": 190, "magnetic_order": "ferrimagnetic"}, "notes_on_the_results": {"notes": ["In this calculation it is an insulator.", "All of one atom's couplings add up to: Co +77.2, Fe2 +207, Fe1 +212 meV. In such a sum each counts as positive where it favours this order. The model fades them out between 7 and 14 Å, and each sum is of the faded ones, though the chief couplings are given whole. In the model, parallel spins lie 141 meV per spin above this order, with the structure held.", "In the model this order is stable against every small turn, so no spiral, canting or other order lies lower.", "The magnons are from linear spin-wave theory without anisotropy. Their stiffness is the geometric mean of three principal values that run from 350 to 970 meV Å².", "The response is on a k-mesh of 120 points, with a smearing of 0.05 eV.", "With the same couplings, quantum spins that all had one S would have mean-field and Curie–Weiss temperatures (S + 1)/S times as large as these classical ones. But the model's moments differ in size, and if the real spins do too, no such factor holds.", "For Cr, Mn, Fe and Ni, r²SCAN's couplings are usually too strong (judging by Alaei et al., arXiv:2504.15764). Classical spins order too low, which partly hides that in the temperature.", "The remaining notes are on the crystal's structure and ground state.", "The crystal's relaxation began in space group P2_1/c with 20 atoms in the primitive cell, and didn't keep that symmetry."]}, "run_times": {"this_property": ["r²SCAN single point (20 atoms, 64 k-points, spin-polarised, light settings): 40 s on 16 vCPUs (Intel Xeon).", "r²SCAN single point with exchange couplings (20 atoms, 120 k-points, spin-polarised): 10 min on 16 vCPUs (Intel Xeon).", "UppASD, classical Heisenberg Monte Carlo temperature scan with the model's ground state and spin waves (6 spins and 868 couplings per cell, supercells of some thousands of spins): 3.2 min on 2 vCPUs (AMD EPYC).", "Together these used 3.0 vCPU-hours."]}}